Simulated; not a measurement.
{"series": "The residual resistivity of metals with Ni on sites of the host, about 3 for each 100 of all the crystal's sites", "what_changes": "the host", "about": "These values are gathered from the members' own records, and the series may have further members that aren't given here. A pair of members is compared in the methods that have both. The methods disagree on it if two put it in opposite orders, each by more than any stated margin, and it's otherwise too close to tell if one is within that margin. Signs are counted likewise. A percentage is null where the mean size is within the margin. Agreement between methods doesn't show that they're right.", "quantities": [{"quantity": "the residual resistivity, in µΩ·cm", "methods_and_checks": ["The Kubo–Greenwood formula on plane-wave DFT in VASP, with our own extrapolation from an added scattering rate η to none, in three random supercells of about 200 sites, with their atoms at rest after relaxations by a learned potential and then PBEsol. The cells' scatter leaves a value unsure by several per cent or more, in all the methods alike, so close members' order is unsure. We didn't calculate whether a crystal would hold so much disorder. We compared about 680 of our results with about 3 defects for each 100 sites, in PBEsol, with the dilute limit by another method and program, which they needn't match exactly. In hosts with ample carriers, about 530 defects with no spin gave a median of 0.99 times that limit, with four fifths between 0.78 and 1.22 times, and all between 0.3 and 2.5. Another 70 weak scatterers, whose limit is under 5 µΩ·cm, gave 0.8 to 2.3 times, and 34 that were run with spin 0.2 to 1.9. In semimetals and other hosts with few carriers, 46 gave 0.1 to 3.3 times. That leaves out the cases that we call unresolved and ten whose guests lay in another place, and no larger amount was compared. The functionals share these errors, so their spread is no bound on them. This method narrowly passed its lab check on crystals. r²SCAN (or PBEsol, for three with moments) was off by a factor of 1.32 on average, where our limit for passing is 1.35, against the measured residual resistivities of 21 crystals with 2 to 26% of vacancies or solutes. It gave 0.6 to 1.3 times the measured value, but 3.5 times for one nitride whose perfect crystal is unstable. It put in the right order all ten pairs that differ only in amount, and whose measured values differ by over 20%. None had interstitials or exchanged atoms, and none was of NiAl, TiN, Ru, Mo, Rh or Ir."], "members": [{"member": "Al (fcc), with 2.9 for each 100 of all its sites", "r²SCAN": 4.6, "PBEsol": 4.4, "LDA": 4.3}, {"member": "Mo (bcc), with 3.0 for each 100 of all its sites", "r²SCAN": 18.8, "PBEsol": 19.5, "LDA": 19.5}, {"member": "Ru (hcp), with 3.1 for each 100 of all its sites", "r²SCAN": 7.7, "PBEsol": 7.6, "LDA": 7.6}, {"member": "Ta (bcc), with 3.0 for each 100 of all its sites", "r²SCAN": 11.1, "PBEsol": 11.3, "LDA": 11.5}, {"member": "W (bcc), with 3.0 for each 100 of all its sites", "r²SCAN": 20.4, "PBEsol": 20.8, "LDA": 20.5}], "agreement": {"margin": 2.0, "all methods": {"on_each_member's_sign": {"agree": 5, "disagree": 0}, "on_each_pair's_order": {"agree": 9, "disagree": 0, "too_close_to_tell": 1}}, "PBEsol against r²SCAN": {"on_each_member's_sign": {"agree": 5, "disagree": 0}, "on_each_pair's_order": {"agree": 9, "disagree": 0, "too_close_to_tell": 1}, "mean_difference": 0.2, "mean_absolute_difference_as_percent_of_the_mean_size": 2.6, "mean_absolute_difference_in_changes_between_members_as_percent_of_their_mean_size": 5.4}, "LDA against r²SCAN": {"on_each_member's_sign": {"agree": 5, "disagree": 0}, "on_each_pair's_order": {"agree": 9, "disagree": 0, "too_close_to_tell": 1}, "mean_difference": 0.16, "mean_absolute_difference_as_percent_of_the_mean_size": 2.6, "mean_absolute_difference_in_changes_between_members_as_percent_of_their_mean_size": 5.9}}}]}